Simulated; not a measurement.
{"material": "amorphous Ba₀.₆Hf₀.₄O₁.₄ on 4H-SiC", "family": "amorphous insulators on GaN and silicon carbide", "design": {"channel": "4H-SiC", "host": "Ba", "guest": "Hf", "share": 0.4, "nitrogen": 0}, "what": "one periodic stack of amorphous Ba₀.₆Hf₀.₄O₁.₄ and 4H-SiC(0001), with two interfaces", "formula": "Ba21Hf14C120H24O61Si120", "method": "Quenched from the melt with the learned potential PET-MAD, and partly relaxed in r²SCAN with the channel's inner planes held. The barriers use this stack's line-up, HSE06 edges for the channel, and dielectric-dependent PBE0 edges for the vibrating glass. The channel is two mirrored halves, whose backs are capped with hydrogen and face each other across a gap.", "check_against_measurements": {"summary": "Barriers for holes were compared with 18 photoemission values from three groups, mostly of simple oxides on GaN. A change of insulator within one group's values was 0.63 eV off, against 1.03 eV for predicting no change, but among the metal oxides alone it was hardly better than predicting no change. Barriers for electrons failed the same check (1.6 eV off, no better than no change), and oxynitrides, the interface's own dipole and the other properties are unchecked.", "properties": {"barrier for holes": {"bar": "missed, with an error in a change of 0.63 eV, where 0.5 was allowed and predicting no change gives 1.03", "least_change_taken_as_resolved": "0.65 eV"}}, "failed": {"barrier for electrons": "an error in a change of 1.63 eV, against a bar of 0.50 and 1.60 for predicting no change"}}, "known_limit": "Against 12 measured cases on GaN and SiC, ten of this method's conduction edges were within about 0.8 eV, as often high as low. MgO's was about 3 eV too low, and that of an oxide of Al and Ti 1.5 eV too high. So a change in the barrier for electrons between insulators was no better than predicting none.", "caveats": ["By our own rule, a cell is partly crystallised if its cations' strongest Bragg peak is over half a perfect crystal's. Glassy ones have 0.15 to 0.4 of it, and some lie between.", "The hybrid's gaps of these glasses can miss those of real films by about 2 eV either way. Silica's is 9.9 eV against a measured 8.9 (Afanas'ev and Stesmans, 2000), and MgO's barriers on GaN are 2.3 eV for holes and 0.1 for electrons, against a measured 1.2 and 2.8 (Supardan and colleagues, 2019)."], "quench_ps": 13.8, "partly_crystallised": false, "strongest_bragg_peak_of_the_cations": 0.266, "barriers_ev": {"electrons": -0.356, "holes": 2.455}, "r2scan_gap_at_one_k_point_ev": 1.176, "largest_force_left_ev_angstrom": 0.068, "structure_from_learned_potential": {"lattice_angstrom": [[9.228, 5.328, 0.0], [-9.228, 5.328, 0.0], [0.0, 0.0, 48.996]], "sites_fractional": [["Si", 0.9995, 0.5107, 0.5618], ["Si", 0.1724, 0.8384, 0.5583], ["Si", 0.995, 0.9991, 0.5564], ["Si", 0.1632, 0.3335, 0.559], ["Si", 0.3335, 0.6647, 0.5607], ["Si", 0.3268, 0.1679, 0.5607], ["Si", 0.4976, 0.4997, 0.5602], ["Si", 0.667, 0.8433, 0.5605], ["Si", 0.503, 0.0048, 0.5591], ["Si", 0.6658, 0.3345, 0.5593], ["Si", 0.831, 0.67, 0.5585], ["Si", 0.8351, 0.1739, 0.5583], ["C", 0.1683, 0.6688, 0.5472], ["C", 0.3358, 0.0059, 0.5468], ["C", 0.1636, 0.1682, 0.5458], ["C", 0.3319, 0.499, 0.5466], ["C", 0.4974, 0.8342, 0.5471], ["C", 0.4968, 0.3335, 0.5472], ["C", 0.6642, 0.6711, 0.5478], ["C", 0.8311, 0.0044, 0.5453], ["C", 0.6671, 0.1694, 0.5456], ["C", 0.8329, 0.5039, 0.5468], ["C", 0.001, 0.8332, 0.5458], ["C", 0.0013, 0.3429, 0.5474], ["Si", 0.1668, 0.6664, 0.5084], ["Si", 0.3341, 0.0014, 0.5081], ["Si", 0.1667, 0.1675, 0.5077], ["Si", 0.3331, 0.4997, 0.5082], ["Si", 0.4994, 0.8332, 0.5084], ["Si", 0.499, 0.3331, 0.5085], ["Si", 0.6658, 0.6674, 0.5085], ["Si", 0.8322, 0.0006, 0.5075], ["Si", 0.6665, 0.1669, 0.5077], ["Si", 0.8337, 0.5006, 0.5082], ["Si", 0.0001, 0.8327, 0.5075], ["Si", 0.0004, 0.3358, 0.5084], ["C", 0.1667, 0.5, 0.4952], ["C", 0.3333, 0.8333, 0.4952], ["C", 0.1667, 1.0, 0.4952], ["C", 0.3333, 0.3333, 0.4952], ["C", 0.5, 0.6667, 0.4952], ["C", 0.5, 0.1667, 0.4952], ["C", 0.6667, 0.5, 0.4952], ["C", 0.8333, 0.8333, 0.4952], ["C", 0.6667, 1.0, 0.4952], ["C", 0.8333, 0.3333, 0.4952], ["C", 0.0, 0.6667, 0.4952], ["C", 0.0, 0.1667, 0.4952], ["Si", 0.1667, 0.5, 0.4565], ["Si", 0.3333, 0.8333, 0.4565], ["Si", 0.1667, 1.0, 0.4565], ["Si", 0.3333, 0.3333, 0.4565], ["Si", 0.5, 0.6667, 0.4565], ["Si", 0.5, 0.1667, 0.4565], ["Si", 0.6667, 0.5, 0.4565], ["Si", 0.8333, 0.8333, 0.4565], ["Si", 0.6667, 1.0, 0.4565], ["Si", 0.8333, 0.3333, 0.4565], ["Si", 0.0, 0.6667, 0.4565], ["Si", 0.0, 0.1667, 0.4565], ["C", 0.1667, 0.6667, 0.4437], ["C", 0.3333, 0.0, 0.4437], ["C", 0.1667, 0.1667, 0.4437], ["C", 0.3333, 0.5, 0.4437], ["C", 0.5, 0.8333, 0.4437], ["C", 0.5, 0.3333, 0.4437], ["C", 0.6667, 0.6667, 0.4437], ["C", 0.8333, 0.0, 0.4437], ["C", 0.6667, 0.1667, 0.4437], ["C", 0.8333, 0.5, 0.4437], ["C", 0.0, 0.8333, 0.4437], ["C", 0.0, 0.3333, 0.4437], ["Si", 0.1667, 0.6667, 0.4051], ["Si", 0.3333, 0.0, 0.4051], ["Si", 0.1667, 0.1667, 0.4051], ["Si", 0.3333, 0.5, 0.4051], ["Si", 0.5, 0.8333, 0.4051], ["Si", 0.5, 0.3333, 0.4051], ["Si", 0.6667, 0.6667, 0.4051], ["Si", 0.8333, 0.0, 0.4051], ["Si", 0.6667, 0.1667, 0.4051], ["Si", 0.8333, 0.5, 0.4051], ["Si", 0.0, 0.8333, 0.4051], ["Si", 0.0, 0.3333, 0.4051], ["C", 1.0, 0.5, 0.3924], ["C", 0.1667, 0.8333, 0.3924], ["C", 0.0, 0.0, 0.3924], ["C", 0.1667, 0.3333, 0.3924], ["C", 0.3333, 0.6667, 0.3924], ["C", 0.3333, 0.1667, 0.3924], ["C", 0.5, 0.5, 0.3924], ["C", 0.6667, 0.8333, 0.3924], ["C", 0.5, 1.0, 0.3924], ["C", 0.6667, 0.3333, 0.3924], ["C", 0.8333, 0.6667, 0.3924], ["C", 0.8333, 0.1667, 0.3924], ["Si", 1.0, 0.5, 0.3538], ["Si", 0.1667, 0.8333, 0.3538], ["Si", 0.0, 0.0, 0.3538], ["Si", 0.1667, 0.3333, 0.3538], ["Si", 0.3333, 0.6667, 0.3538], ["Si", 0.3333, 0.1667, 0.3538], ["Si", 0.5, 0.5, 0.3538], ["Si", 0.6667, 0.8333, 0.3538], ["Si", 0.5, 1.0, 0.3538], ["Si", 0.6667, 0.3333, 0.3538], ["Si", 0.8333, 0.6667, 0.3538], ["Si", 0.8333, 0.1667, 0.3538], ["C", 0.1667, 0.6667, 0.3409], ["C", 0.3333, 0.0, 0.3409], ["C", 0.1667, 0.1667, 0.3409], ["C", 0.3333, 0.5, 0.3409], ["C", 0.5, 0.8333, 0.3409], ["C", 0.5, 0.3333, 0.3409], ["C", 0.6667, 0.6667, 0.3409], ["C", 0.8333, 0.0, 0.3409], ["C", 0.6667, 0.1667, 0.3409], ["C", 0.8333, 0.5, 0.3409], ["C", 0.0, 0.8333, 0.3409], ["C", 0.0, 0.3333, 0.3409], ["H", 0.1667, 0.6667, 0.319], ["H", 0.3333, 0.0, 0.319], ["H", 0.1667, 0.1667, 0.319], ["H", 0.3333, 0.5, 0.319], ["H", 0.5, 0.8333, 0.319], ["H", 0.5, 0.3333, 0.319], ["H", 0.6667, 0.6667, 0.319], ["H", 0.8333, 0.0, 0.319], ["H", 0.6667, 0.1667, 0.319], ["H", 0.8333, 0.5, 0.319], ["H", 0.0, 0.8333, 0.319], ["H", 0.0, 0.3333, 0.319], ["Si", 0.9977, 0.5004, 0.9988], ["Si", 0.1652, 0.8352, 0.9992], ["Si", 0.0011, 0.0042, 0.9996], ["Si", 0.1692, 0.3373, 0.9993], ["Si", 0.3348, 0.6709, 0.9958], ["Si", 0.3313, 0.1658, 0.9991], ["Si", 0.5041, 0.5019, 0.9984], ["Si", 0.6689, 0.8395, 0.9994], ["Si", 0.502, 0.0079, 0.9986], ["Si", 0.6661, 0.3343, 0.0105], ["Si", 0.8329, 0.6723, 0.999], ["Si", 0.8375, 0.1712, 0.9992], ["C", 0.1664, 0.6676, 0.0113], ["C", 0.333, 0.0017, 0.0125], ["C", 0.1678, 0.1694, 0.0127], ["C", 0.337, 0.5046, 0.0112], ["C", 0.5, 0.8379, 0.0112], ["C", 0.4975, 0.3326, 0.0132], ["C", 0.6672, 0.6702, 0.0123], ["C", 0.8354, 0.0044, 0.0128], ["C", 0.6706, 0.169, 0.0137], ["C", 0.8328, 0.5046, 0.0131], ["C", 0.9992, 0.836, 0.0126], ["C", 0.0017, 0.3366, 0.0125], ["Si", 0.1676, 0.6668, 0.0503], ["Si", 0.3326, 0.9995, 0.0509], ["Si", 0.1664, 0.1667, 0.0511], ["Si", 0.3342, 0.5019, 0.0502], ["Si", 0.4989, 0.8332, 0.0503], ["Si", 0.4978, 0.333, 0.0523], ["Si", 0.6666, 0.6679, 0.0509], ["Si", 0.8341, 0.0008, 0.0511], ["Si", 0.6674, 0.1653, 0.0524], ["Si", 0.8348, 0.5024, 0.0523], ["Si", 0.9998, 0.8342, 0.051], ["Si", 0.001, 0.3339, 0.051], ["C", 0.1667, 0.5, 0.0641], ["C", 0.3333, 0.8333, 0.0641], ["C", 0.1667, 1.0, 0.0641], ["C", 0.3333, 0.3333, 0.0641], ["C", 0.5, 0.6667, 0.0641], ["C", 0.5, 0.1667, 0.0641], ["C", 0.6667, 0.5, 0.0641], ["C", 0.8333, 0.8333, 0.0641], ["C", 0.6667, 1.0, 0.0641], ["C", 0.8333, 0.3333, 0.0641], ["C", 0.0, 0.6667, 0.0641], ["C", 0.0, 0.1667, 0.0641], ["Si", 0.1667, 0.5, 0.1028], ["Si", 0.3333, 0.8333, 0.1028], ["Si", 0.1667, 1.0, 0.1028], ["Si", 0.3333, 0.3333, 0.1028], ["Si", 0.5, 0.6667, 0.1028], ["Si", 0.5, 0.1667, 0.1028], ["Si", 0.6667, 0.5, 0.1028], ["Si", 0.8333, 0.8333, 0.1028], ["Si", 0.6667, 1.0, 0.1028], ["Si", 0.8333, 0.3333, 0.1028], ["Si", 0.0, 0.6667, 0.1028], ["Si", 0.0, 0.1667, 0.1028], ["C", 0.1667, 0.6667, 0.1156], ["C", 0.3333, 0.0, 0.1156], ["C", 0.1667, 0.1667, 0.1156], ["C", 0.3333, 0.5, 0.1156], ["C", 0.5, 0.8333, 0.1156], ["C", 0.5, 0.3333, 0.1156], ["C", 0.6667, 0.6667, 0.1156], ["C", 0.8333, 0.0, 0.1156], ["C", 0.6667, 0.1667, 0.1156], ["C", 0.8333, 0.5, 0.1156], ["C", 0.0, 0.8333, 0.1156], ["C", 0.0, 0.3333, 0.1156], ["Si", 0.1667, 0.6667, 0.1542], ["Si", 0.3333, 0.0, 0.1542], ["Si", 0.1667, 0.1667, 0.1542], ["Si", 0.3333, 0.5, 0.1542], ["Si", 0.5, 0.8333, 0.1542], ["Si", 0.5, 0.3333, 0.1542], ["Si", 0.6667, 0.6667, 0.1542], ["Si", 0.8333, 0.0, 0.1542], ["Si", 0.6667, 0.1667, 0.1542], ["Si", 0.8333, 0.5, 0.1542], ["Si", 0.0, 0.8333, 0.1542], ["Si", 0.0, 0.3333, 0.1542], ["C", 1.0, 0.5, 0.1669], ["C", 0.1667, 0.8333, 0.1669], ["C", 0.0, 0.0, 0.1669], ["C", 0.1667, 0.3333, 0.1669], ["C", 0.3333, 0.6667, 0.1669], ["C", 0.3333, 0.1667, 0.1669], ["C", 0.5, 0.5, 0.1669], ["C", 0.6667, 0.8333, 0.1669], ["C", 0.5, 1.0, 0.1669], ["C", 0.6667, 0.3333, 0.1669], ["C", 0.8333, 0.6667, 0.1669], ["C", 0.8333, 0.1667, 0.1669], ["Si", 1.0, 0.5, 0.2056], ["Si", 0.1667, 0.8333, 0.2056], ["Si", 0.0, 0.0, 0.2056], ["Si", 0.1667, 0.3333, 0.2056], ["Si", 0.3333, 0.6667, 0.2056], ["Si", 0.3333, 0.1667, 0.2056], ["Si", 0.5, 0.5, 0.2056], ["Si", 0.6667, 0.8333, 0.2056], ["Si", 0.5, 1.0, 0.2056], ["Si", 0.6667, 0.3333, 0.2056], ["Si", 0.8333, 0.6667, 0.2056], ["Si", 0.8333, 0.1667, 0.2056], ["C", 0.1667, 0.6667, 0.2184], ["C", 0.3333, 0.0, 0.2184], ["C", 0.1667, 0.1667, 0.2184], ["C", 0.3333, 0.5, 0.2184], ["C", 0.5, 0.8333, 0.2184], ["C", 0.5, 0.3333, 0.2184], ["C", 0.6667, 0.6667, 0.2184], ["C", 0.8333, 0.0, 0.2184], ["C", 0.6667, 0.1667, 0.2184], ["C", 0.8333, 0.5, 0.2184], ["C", 0.0, 0.8333, 0.2184], ["C", 0.0, 0.3333, 0.2184], ["H", 0.1667, 0.6667, 0.2403], ["H", 0.3333, 0.0, 0.2403], ["H", 0.1667, 0.1667, 0.2403], ["H", 0.3333, 0.5, 0.2403], ["H", 0.5, 0.8333, 0.2403], ["H", 0.5, 0.3333, 0.2403], ["H", 0.6667, 0.6667, 0.2403], ["H", 0.8333, 0.0, 0.2403], ["H", 0.6667, 0.1667, 0.2403], ["H", 0.8333, 0.5, 0.2403], ["H", 0.0, 0.8333, 0.2403], ["H", 0.0, 0.3333, 0.2403], ["Hf", 0.1847, 0.188, 0.9402], ["O", 0.6702, 0.3348, 0.5917], ["Ba", 0.7063, 0.3818, 0.9448], ["Hf", 0.7503, 0.3827, 0.7237], ["Ba", 0.0488, 0.3449, 0.743], ["O", 0.1669, 0.3308, 0.9661], ["Ba", 0.7518, 0.7964, 0.6361], ["O", 0.2124, 0.2595, 0.7179], ["O", 0.0342, 0.7068, 0.9125], ["Hf", 0.2529, 0.7704, 0.7158], ["O", 0.0845, 0.8187, 0.7112], ["O", 0.3292, 0.1754, 0.966], ["Ba", 0.698, 0.1599, 0.8738], ["O", 0.0776, 0.9357, 0.6352], ["Ba", 0.7065, 0.8085, 0.7336], ["O", 0.9171, 0.1017, 0.6382], ["O", 0.1704, 0.1463, 0.8326], ["Hf", 0.0044, 0.7216, 0.6145], ["O", 0.6631, 0.1863, 0.6425], ["O", 0.7949, 0.222, 0.7198], ["O", 0.8349, 0.68, 0.5929], ["Hf", 0.9946, 0.8203, 0.9388], ["O", 0.8907, 0.6329, 0.6493], ["Ba", 0.8589, 0.5822, 0.8758], ["O", 0.7894, 0.5728, 0.8141], ["O", 0.1473, 0.9596, 0.7892], ["O", 0.484, 0.5874, 0.6484], ["Ba", 0.9466, 0.3853, 0.6463], ["Ba", 0.5819, 0.0601, 0.692], ["O", 0.901, 0.4907, 0.6946], ["O", 0.4525, 0.176, 0.8758], ["O", 0.3315, 0.6401, 0.5936], ["Hf", 0.6728, 0.3784, 0.7986], ["O", 0.8312, 0.8268, 0.6885], ["O", 0.4703, 0.3222, 0.7897], ["O", 0.9817, 0.9878, 0.589], ["O", 0.8397, 0.1846, 0.5914], ["Ba", 0.2861, 0.3856, 0.8133], ["O", 0.1581, 0.01, 0.9203], ["O", 0.998, 0.1668, 0.92], ["O", 0.8396, 0.6708, 0.9658], ["O", 0.6831, 0.8519, 0.9664], ["Hf", 0.9048, 0.6836, 0.692], ["O", 0.9993, 0.5432, 0.5956], ["Ba", 0.0863, 0.4596, 0.9273], ["Hf", 0.0954, 0.1259, 0.6176], ["O", 0.6737, 0.8722, 0.5933], ["O", 0.1565, 0.8407, 0.9662], ["O", 0.3905, 0.9498, 0.7316], ["O", 0.8706, 0.9388, 0.8344], ["Hf", 0.0105, 0.025, 0.8022], ["Ba", 0.0243, 0.0387, 0.8782], ["O", 0.2875, 0.8228, 0.6728], ["Ba", 0.6696, 0.7196, 0.8199], ["Hf", 0.3248, 0.4815, 0.6188], ["Hf", 0.6885, 0.0528, 0.6173], ["O", 0.5529, 0.2846, 0.7087], ["O", 0.0037, 0.0093, 0.9656], ["O", 0.1508, 0.624, 0.7439], ["O", 0.0671, 0.2092, 0.7836], ["O", 0.7862, 0.4058, 0.7643], ["O", 0.1589, 0.3223, 0.5934], ["O", 0.6458, 0.2262, 0.8228], ["Ba", 0.3194, 0.1358, 0.7499], ["O", 0.2999, 0.1583, 0.5938], ["Ba", 0.36, 0.923, 0.9298], ["O", 0.5182, 0.0137, 0.5927], ["O", 0.5183, 0.0443, 0.9668], ["O", 0.8446, 0.8545, 0.9187], ["O", 0.8291, 0.1674, 0.9662], ["O", 0.8464, 0.3768, 0.8983], ["O", 0.967, 0.4866, 0.9667], ["Ba", 0.9799, 0.7041, 0.7697], ["O", 0.8408, 0.8646, 0.777], ["O", 0.3365, 0.6747, 0.9626], ["O", 0.2968, 0.331, 0.9095], ["Ba", 0.3628, 0.0765, 0.8279], ["O", 0.4888, 0.4938, 0.5939], ["Hf", 0.392, 0.717, 0.6624], ["Ba", 0.6102, 0.405, 0.6306], ["Ba", 0.5462, 0.6565, 0.9305], ["O", 0.4082, 0.6966, 0.7024], ["O", 0.2595, 0.2835, 0.6421], ["Ba", 0.3535, 0.0145, 0.6298], ["O", 0.2197, 0.5493, 0.6449], ["O", 0.6549, 0.9838, 0.9128], ["O", 0.1818, 0.8406, 0.592], ["O", 0.6278, 0.4855, 0.9036], ["O", 0.7586, 0.5954, 0.7228], ["O", 0.468, 0.4746, 0.8516], ["Ba", 0.0713, 0.0652, 0.6846], ["Ba", 0.4311, 0.4385, 0.6958], ["O", 0.5226, 0.4884, 0.9663], ["Hf", 0.8091, 0.0141, 0.9381], ["Hf", 0.4532, 0.3576, 0.8838], ["O", 0.5656, 0.8919, 0.6469]]}, "structure_after_r2scan": {"lattice_angstrom": [[9.228, 5.328, 0.0], [-9.228, 5.328, 0.0], [0.0, 0.0, 48.996]], "sites_fractional": [["Si", 0.9998, 0.5055, 0.5609], ["Si", 0.1719, 0.8342, 0.5583], ["Si", 0.9951, 0.996, 0.5571], ["Si", 0.1639, 0.3289, 0.5593], ["Si", 0.3337, 0.6604, 0.5608], ["Si", 0.3285, 0.1634, 0.5606], ["Si", 0.4996, 0.4962, 0.5597], ["Si", 0.6666, 0.8379, 0.56], ["Si", 0.5001, 0.9994, 0.5582], ["Si", 0.6671, 0.3309, 0.5593], ["Si", 0.8317, 0.6666, 0.5584], ["Si", 0.8341, 0.1682, 0.559], ["C", 0.1689, 0.6654, 0.5472], ["C", 0.3346, 0.0015, 0.5465], ["C", 0.1641, 0.1645, 0.5462], ["C", 0.3322, 0.4952, 0.5468], ["C", 0.4971, 0.8301, 0.547], ["C", 0.4982, 0.3299, 0.5472], ["C", 0.6652, 0.6678, 0.5476], ["C", 0.8315, 0.0008, 0.5456], ["C", 0.667, 0.1651, 0.5459], ["C", 0.8332, 0.5006, 0.5467], ["C", 0.0011, 0.8309, 0.5461], ["C", 0.0007, 0.3374, 0.5479], ["Si", 0.1671, 0.6659, 0.5083], ["Si", 0.3337, 0.0007, 0.5079], ["Si", 0.1668, 0.1668, 0.5078], ["Si", 0.333, 0.4989, 0.5082], ["Si", 0.4992, 0.8323, 0.5082], ["Si", 0.4992, 0.3323, 0.5084], ["Si", 0.6662, 0.6669, 0.5083], ["Si", 0.8323, 0.0001, 0.5076], ["Si", 0.6667, 0.1662, 0.5078], ["Si", 0.8336, 0.5001, 0.5081], ["Si", 0.0002, 0.8325, 0.5076], ["Si", 0.0002, 0.3345, 0.5084], ["C", 0.1667, 0.5, 0.4952], ["C", 0.3333, 0.8333, 0.4952], ["C", 0.1667, 1.0, 0.4952], ["C", 0.3333, 0.3333, 0.4952], ["C", 0.5, 0.6667, 0.4952], ["C", 0.5, 0.1667, 0.4952], ["C", 0.6667, 0.5, 0.4952], ["C", 0.8333, 0.8333, 0.4952], ["C", 0.6667, 1.0, 0.4952], ["C", 0.8333, 0.3333, 0.4952], ["C", 0.0, 0.6667, 0.4952], ["C", 0.0, 0.1667, 0.4952], ["Si", 0.1667, 0.5, 0.4565], ["Si", 0.3333, 0.8333, 0.4565], ["Si", 0.1667, 1.0, 0.4565], ["Si", 0.3333, 0.3333, 0.4565], ["Si", 0.5, 0.6667, 0.4565], ["Si", 0.5, 0.1667, 0.4565], ["Si", 0.6667, 0.5, 0.4565], ["Si", 0.8333, 0.8333, 0.4565], ["Si", 0.6667, 1.0, 0.4565], ["Si", 0.8333, 0.3333, 0.4565], ["Si", 0.0, 0.6667, 0.4565], ["Si", 0.0, 0.1667, 0.4565], ["C", 0.1667, 0.6667, 0.4437], ["C", 0.3333, 0.0, 0.4437], ["C", 0.1667, 0.1667, 0.4437], ["C", 0.3333, 0.5, 0.4437], ["C", 0.5, 0.8333, 0.4437], ["C", 0.5, 0.3333, 0.4437], ["C", 0.6667, 0.6667, 0.4437], ["C", 0.8333, 0.0, 0.4437], ["C", 0.6667, 0.1667, 0.4437], ["C", 0.8333, 0.5, 0.4437], ["C", 0.0, 0.8333, 0.4437], ["C", 0.0, 0.3333, 0.4437], ["Si", 0.1667, 0.6667, 0.4051], ["Si", 0.3333, 0.0, 0.4051], ["Si", 0.1667, 0.1667, 0.4051], ["Si", 0.3333, 0.5, 0.4051], ["Si", 0.5, 0.8333, 0.4051], ["Si", 0.5, 0.3333, 0.4051], ["Si", 0.6667, 0.6667, 0.4051], ["Si", 0.8333, 0.0, 0.4051], ["Si", 0.6667, 0.1667, 0.4051], ["Si", 0.8333, 0.5, 0.4051], ["Si", 0.0, 0.8333, 0.4051], ["Si", 0.0, 0.3333, 0.4051], ["C", 1.0, 0.5, 0.3924], ["C", 0.1667, 0.8333, 0.3924], ["C", 0.0, 0.0, 0.3924], ["C", 0.1667, 0.3333, 0.3924], ["C", 0.3333, 0.6667, 0.3924], ["C", 0.3333, 0.1667, 0.3924], ["C", 0.5, 0.5, 0.3924], ["C", 0.6667, 0.8333, 0.3924], ["C", 0.5, 1.0, 0.3924], ["C", 0.6667, 0.3333, 0.3924], ["C", 0.8333, 0.6667, 0.3924], ["C", 0.8333, 0.1667, 0.3924], ["Si", 1.0, 0.5, 0.3538], ["Si", 0.1667, 0.8333, 0.3538], ["Si", 0.0, 0.0, 0.3538], ["Si", 0.1667, 0.3333, 0.3538], ["Si", 0.3333, 0.6667, 0.3538], ["Si", 0.3333, 0.1667, 0.3538], ["Si", 0.5, 0.5, 0.3538], ["Si", 0.6667, 0.8333, 0.3538], ["Si", 0.5, 1.0, 0.3538], ["Si", 0.6667, 0.3333, 0.3538], ["Si", 0.8333, 0.6667, 0.3538], ["Si", 0.8333, 0.1667, 0.3538], ["C", 0.1667, 0.6667, 0.3409], ["C", 0.3333, 0.0, 0.3409], ["C", 0.1667, 0.1667, 0.3409], ["C", 0.3333, 0.5, 0.3409], ["C", 0.5, 0.8333, 0.3409], ["C", 0.5, 0.3333, 0.3409], ["C", 0.6667, 0.6667, 0.3409], ["C", 0.8333, 0.0, 0.3409], ["C", 0.6667, 0.1667, 0.3409], ["C", 0.8333, 0.5, 0.3409], ["C", 0.0, 0.8333, 0.3409], ["C", 0.0, 0.3333, 0.3409], ["H", 0.1667, 0.6667, 0.319], ["H", 0.3333, 0.0, 0.319], ["H", 0.1667, 0.1667, 0.319], ["H", 0.3333, 0.5, 0.319], ["H", 0.5, 0.8333, 0.319], ["H", 0.5, 0.3333, 0.319], ["H", 0.6667, 0.6667, 0.319], ["H", 0.8333, 0.0, 0.319], ["H", 0.6667, 0.1667, 0.319], ["H", 0.8333, 0.5, 0.319], ["H", 0.0, 0.8333, 0.319], ["H", 0.0, 0.3333, 0.319], ["Si", 0.9965, 0.4974, 0.9991], ["Si", 0.1651, 0.8326, 0.9998], ["Si", 0.0003, 0.0011, 1.0], ["Si", 0.1686, 0.3346, 0.9994], ["Si", 0.3342, 0.6685, 0.9962], ["Si", 0.3312, 0.1639, 0.9996], ["Si", 0.5037, 0.4994, 0.9989], ["Si", 0.6679, 0.8361, 0.9997], ["Si", 0.5018, 0.0066, 0.999], ["Si", 0.666, 0.3328, 0.0102], ["Si", 0.8321, 0.6692, 0.9995], ["Si", 0.8369, 0.1681, 0.9993], ["C", 0.1658, 0.6651, 0.0114], ["C", 0.3326, 0.9996, 0.0126], ["C", 0.1669, 0.1672, 0.0127], ["C", 0.3362, 0.5022, 0.0112], ["C", 0.4998, 0.8361, 0.0113], ["C", 0.4974, 0.3306, 0.0135], ["C", 0.6666, 0.668, 0.0125], ["C", 0.8346, 0.0016, 0.0128], ["C", 0.6705, 0.1678, 0.0136], ["C", 0.8326, 0.5025, 0.0134], ["C", 0.9991, 0.8339, 0.0127], ["C", 0.0015, 0.3342, 0.0124], ["Si", 0.1673, 0.666, 0.0504], ["Si", 0.3325, 0.9991, 0.051], ["Si", 0.1662, 0.1661, 0.0511], ["Si", 0.334, 0.5014, 0.0503], ["Si", 0.4988, 0.833, 0.0503], ["Si", 0.4981, 0.3326, 0.0524], ["Si", 0.6665, 0.6675, 0.0509], ["Si", 0.8341, 0.0004, 0.0511], ["Si", 0.6674, 0.1655, 0.0524], ["Si", 0.8343, 0.5017, 0.0523], ["Si", 0.9995, 0.8338, 0.0511], ["Si", 0.001, 0.3334, 0.0509], ["C", 0.1667, 0.5, 0.0641], ["C", 0.3333, 0.8333, 0.0641], ["C", 0.1667, 1.0, 0.0641], ["C", 0.3333, 0.3333, 0.0641], ["C", 0.5, 0.6667, 0.0641], ["C", 0.5, 0.1667, 0.0641], ["C", 0.6667, 0.5, 0.0641], ["C", 0.8333, 0.8333, 0.0641], ["C", 0.6667, 1.0, 0.0641], ["C", 0.8333, 0.3333, 0.0641], ["C", 0.0, 0.6667, 0.0641], ["C", 0.0, 0.1667, 0.0641], ["Si", 0.1667, 0.5, 0.1028], ["Si", 0.3333, 0.8333, 0.1028], ["Si", 0.1667, 1.0, 0.1028], ["Si", 0.3333, 0.3333, 0.1028], ["Si", 0.5, 0.6667, 0.1028], ["Si", 0.5, 0.1667, 0.1028], ["Si", 0.6667, 0.5, 0.1028], ["Si", 0.8333, 0.8333, 0.1028], ["Si", 0.6667, 1.0, 0.1028], ["Si", 0.8333, 0.3333, 0.1028], ["Si", 0.0, 0.6667, 0.1028], ["Si", 0.0, 0.1667, 0.1028], ["C", 0.1667, 0.6667, 0.1156], ["C", 0.3333, 0.0, 0.1156], ["C", 0.1667, 0.1667, 0.1156], ["C", 0.3333, 0.5, 0.1156], ["C", 0.5, 0.8333, 0.1156], ["C", 0.5, 0.3333, 0.1156], ["C", 0.6667, 0.6667, 0.1156], ["C", 0.8333, 0.0, 0.1156], ["C", 0.6667, 0.1667, 0.1156], ["C", 0.8333, 0.5, 0.1156], ["C", 0.0, 0.8333, 0.1156], ["C", 0.0, 0.3333, 0.1156], ["Si", 0.1667, 0.6667, 0.1542], ["Si", 0.3333, 0.0, 0.1542], ["Si", 0.1667, 0.1667, 0.1542], ["Si", 0.3333, 0.5, 0.1542], ["Si", 0.5, 0.8333, 0.1542], ["Si", 0.5, 0.3333, 0.1542], ["Si", 0.6667, 0.6667, 0.1542], ["Si", 0.8333, 0.0, 0.1542], ["Si", 0.6667, 0.1667, 0.1542], ["Si", 0.8333, 0.5, 0.1542], ["Si", 0.0, 0.8333, 0.1542], ["Si", 0.0, 0.3333, 0.1542], ["C", 1.0, 0.5, 0.1669], ["C", 0.1667, 0.8333, 0.1669], ["C", 0.0, 0.0, 0.1669], ["C", 0.1667, 0.3333, 0.1669], ["C", 0.3333, 0.6667, 0.1669], ["C", 0.3333, 0.1667, 0.1669], ["C", 0.5, 0.5, 0.1669], ["C", 0.6667, 0.8333, 0.1669], ["C", 0.5, 1.0, 0.1669], ["C", 0.6667, 0.3333, 0.1669], ["C", 0.8333, 0.6667, 0.1669], ["C", 0.8333, 0.1667, 0.1669], ["Si", 1.0, 0.5, 0.2056], ["Si", 0.1667, 0.8333, 0.2056], ["Si", 0.0, 0.0, 0.2056], ["Si", 0.1667, 0.3333, 0.2056], ["Si", 0.3333, 0.6667, 0.2056], ["Si", 0.3333, 0.1667, 0.2056], ["Si", 0.5, 0.5, 0.2056], ["Si", 0.6667, 0.8333, 0.2056], ["Si", 0.5, 1.0, 0.2056], ["Si", 0.6667, 0.3333, 0.2056], ["Si", 0.8333, 0.6667, 0.2056], ["Si", 0.8333, 0.1667, 0.2056], ["C", 0.1667, 0.6667, 0.2184], ["C", 0.3333, 0.0, 0.2184], ["C", 0.1667, 0.1667, 0.2184], ["C", 0.3333, 0.5, 0.2184], ["C", 0.5, 0.8333, 0.2184], ["C", 0.5, 0.3333, 0.2184], ["C", 0.6667, 0.6667, 0.2184], ["C", 0.8333, 0.0, 0.2184], ["C", 0.6667, 0.1667, 0.2184], ["C", 0.8333, 0.5, 0.2184], ["C", 0.0, 0.8333, 0.2184], ["C", 0.0, 0.3333, 0.2184], ["H", 0.1667, 0.6667, 0.2403], ["H", 0.3333, 0.0, 0.2403], ["H", 0.1667, 0.1667, 0.2403], ["H", 0.3333, 0.5, 0.2403], ["H", 0.5, 0.8333, 0.2403], ["H", 0.5, 0.3333, 0.2403], ["H", 0.6667, 0.6667, 0.2403], ["H", 0.8333, 0.0, 0.2403], ["H", 0.6667, 0.1667, 0.2403], ["H", 0.8333, 0.5, 0.2403], ["H", 0.0, 0.8333, 0.2403], ["H", 0.0, 0.3333, 0.2403], ["Hf", 0.1838, 0.1801, 0.9408], ["O", 0.6767, 0.328, 0.5918], ["Ba", 0.6985, 0.3656, 0.9457], ["Hf", 0.752, 0.3496, 0.7228], ["Ba", 0.0402, 0.2989, 0.7451], ["O", 0.1664, 0.3252, 0.9661], ["Ba", 0.7639, 0.7921, 0.6356], ["O", 0.2122, 0.2254, 0.719], ["O", 0.0382, 0.7002, 0.9129], ["Hf", 0.2636, 0.733, 0.7173], ["O", 0.0907, 0.775, 0.7137], ["O", 0.3288, 0.1716, 0.9664], ["Ba", 0.7023, 0.1485, 0.8755], ["O", 0.0815, 0.925, 0.636], ["Ba", 0.7037, 0.7635, 0.7346], ["O", 0.9468, 0.1052, 0.6411], ["O", 0.1735, 0.1053, 0.8323], ["Hf", 0.0049, 0.706, 0.6139], ["O", 0.651, 0.1633, 0.6424], ["O", 0.8004, 0.1908, 0.7187], ["O", 0.8379, 0.6744, 0.5929], ["Hf", 0.9957, 0.811, 0.9396], ["O", 0.9009, 0.6213, 0.6493], ["Ba", 0.858, 0.576, 0.8769], ["O", 0.7857, 0.5105, 0.8158], ["O", 0.1536, 0.9087, 0.7906], ["O", 0.495, 0.5757, 0.6477], ["Ba", 0.9462, 0.3598, 0.6407], ["Ba", 0.5844, 0.0335, 0.6913], ["O", 0.8922, 0.4548, 0.6921], ["O", 0.4581, 0.162, 0.8755], ["O", 0.3338, 0.6346, 0.5939], ["Hf", 0.6764, 0.3219, 0.7982], ["O", 0.8331, 0.7936, 0.6899], ["O", 0.4733, 0.2676, 0.7905], ["O", 0.982, 0.9865, 0.5899], ["O", 0.8347, 0.1712, 0.5926], ["Ba", 0.287, 0.3363, 0.8104], ["O", 0.1591, 0.001, 0.9212], ["O", 0.9962, 0.1566, 0.9196], ["O", 0.8387, 0.666, 0.9662], ["O", 0.6818, 0.8448, 0.9665], ["Hf", 0.9129, 0.6548, 0.6925], ["O", 0.0007, 0.533, 0.595], ["Ba", 0.0838, 0.4517, 0.9285], ["Hf", 0.1115, 0.1191, 0.6178], ["O", 0.6699, 0.861, 0.5931], ["O", 0.1567, 0.8358, 0.9667], ["O", 0.4004, 0.9088, 0.734], ["O", 0.886, 0.8702, 0.8361], ["Hf", 0.0148, 0.9699, 0.8031], ["Ba", 0.0267, 0.0184, 0.8793], ["O", 0.3031, 0.8047, 0.6753], ["Ba", 0.672, 0.6673, 0.8202], ["Hf", 0.3329, 0.4744, 0.6177], ["Hf", 0.6692, 0.0317, 0.6152], ["O", 0.5507, 0.2501, 0.7101], ["O", 0.0022, 0.0032, 0.9657], ["O", 0.1623, 0.5814, 0.745], ["O", 0.0628, 0.1502, 0.7834], ["O", 0.7924, 0.3611, 0.7637], ["O", 0.1619, 0.3159, 0.594], ["O", 0.6478, 0.1656, 0.8215], ["Ba", 0.3155, 0.0887, 0.7489], ["O", 0.3054, 0.1503, 0.5939], ["Ba", 0.36, 0.9073, 0.9314], ["O", 0.5056, 0.0012, 0.5921], ["O", 0.5187, 0.0445, 0.967], ["O", 0.845, 0.8436, 0.9192], ["O", 0.8291, 0.1605, 0.9661], ["O", 0.8459, 0.3691, 0.8993], ["O", 0.9629, 0.4808, 0.967], ["Ba", 0.9814, 0.6561, 0.7694], ["O", 0.8436, 0.8111, 0.7781], ["O", 0.3358, 0.6718, 0.9629], ["O", 0.296, 0.3155, 0.9089], ["Ba", 0.3653, 0.0326, 0.8288], ["O", 0.4958, 0.4895, 0.5934], ["Hf", 0.4015, 0.6956, 0.6628], ["Ba", 0.6077, 0.3897, 0.6304], ["Ba", 0.5452, 0.6466, 0.9312], ["O", 0.4164, 0.6625, 0.7025], ["O", 0.2817, 0.2755, 0.6421], ["Ba", 0.3479, 0.9955, 0.6315], ["O", 0.2263, 0.5321, 0.6457], ["O", 0.6522, 0.9685, 0.9134], ["O", 0.18, 0.8346, 0.5921], ["O", 0.6211, 0.4704, 0.9028], ["O", 0.7723, 0.5643, 0.7246], ["O", 0.4584, 0.4494, 0.8501], ["Ba", 0.0512, 0.0476, 0.6842], ["Ba", 0.4201, 0.3989, 0.6931], ["O", 0.5219, 0.4835, 0.9668], ["Hf", 0.8098, 0.0051, 0.9387], ["Hf", 0.449, 0.3389, 0.8831], ["O", 0.5718, 0.8752, 0.6467]]}, "definitions": "The barrier for holes is the channel's valence edge less the insulator's, and that for electrons is the insulator's conduction edge less the channel's. By our own rule, the glass's valence edge passes over one filled level for every 20 anions, which in oxides usually puts it 0.2 to 0.7 eV under the highest, and with nitrogen can put it further. Its conduction edge passes over up to as many empty levels that are spread over fewer than ten atoms.", "run_times": ["r²SCAN and HSE06 on the channel's crystal (8 atoms): 8 s on 16 vCPUs (Intel Xeon).", "melt, quench and vibrations of the glass with PET-MAD, 6 runs (96 atoms): 1,616 to 1,726 s each on 4 vCPUs (AMD EPYC).", "r²SCAN relaxation of the glass in the DFT code, 6 runs (96 atoms): 256 to 1,363 s each on 16 vCPUs (AMD EPYC, Intel Xeon).", "levels of the glass in the DFT code, once with HSE06 and twice with dielectric-dependent PBE0, 6 runs (96 atoms): 517 to 951 s each on 16 vCPUs (AMD EPYC).", "melt and quench of the insulator on the channel with PET-MAD, 10 runs (264 atoms): 1,079 to 1,382 s each on 16 vCPUs (AMD EPYC).", "r²SCAN relaxation of the stack in the DFT code, 10 runs (360 atoms): 238 to 875 s each on 16 vCPUs (Intel Xeon)."]}